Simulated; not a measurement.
{"formula": "C11H9CdN7O4", "space_group": "P-1", "property": "refractive index and optical absorption", "method": {"name": "r²SCAN+rVV10 by independent particles, moved to HSE06's gap, without excitons, local fields, phonons or spin–orbit coupling", "program": "dft", "known_error": "In our tests on three crystals of molecules or rare-gas atoms the refractive index was 6 to 9% too high, partly because their relaxed cells are denser than the measured ones."}, "notes": ["Local fields, which are strong in a molecule or a molecular ion, would lower the index most along its bonds, and can halve the birefringence, though they hardly changed a carbonate's.", "The nitrite ion also absorbs light near 3.5 eV, by an excitation within the ion, which a band gap leaves out (in water at 354 nm: Holliman et al., 2017, Sci. Rep. 7, 11105).", "The onsets rest on HSE06's gap, which is too narrow in such crystals, and leave out excitons, which lower a real edge and so take back much of that error, or reverse it. In our two tests, that gap lay 0.3 and 0.4 eV above the measured edge of absorption.", "Coordinates of k are in the reciprocal axes of the conventional cell.", "The remaining notes are on the crystal's structure and ground state.", "In a crystal of molecules, the gap in r²SCAN+rVV10 was typically 35 to 45% narrower than by G₀W₀ in our tests."], "structure": {"cell": {"a": 7.613, "b": 9.521, "c": 10.593, "alpha": 111.08, "beta": 89.76, "gamma": 112.7}, "sites": [["Cd", "2i", 0.1389, 0.1993, 0.1548], ["C", "2i", 0.0637, 0.4191, 0.8427], ["C", "2i", 0.2043, 0.6915, 0.9355], ["C", "2i", 0.2312, 0.5486, 0.9199], ["C", "2i", 0.2431, 0.5955, 0.2546], ["C", "2i", 0.2617, 0.6712, 0.6129], ["C", "2i", 0.2657, 0.5206, 0.5875], ["C", "2i", 0.3437, 0.7662, 0.302], ["C", "2i", 0.3838, 0.2694, 0.6212], ["C", "2i", 0.4353, 0.788, 0.7006], ["C", "2i", 0.4662, 0.1682, 0.6362], ["C", "2i", 0.4989, 0.5627, 0.331], ["O", "2i", 0.0291, 0.1563, 0.3552], ["O", "2i", 0.1085, 0.9714, 0.2251], ["O", "2i", 0.1972, 0.0239, 0.961], ["O", "2i", 0.3219, 0.264, 0.9619], ["N", "2i", 0.0324, 0.6535, 0.8722], ["N", "2i", 0.05, 0.025, 0.3351], ["N", "2i", 0.0531, 0.514, 0.1849], ["N", "2i", 0.2991, 0.119, 0.9036], ["N", "2i", 0.3178, 0.4967, 0.2699], ["N", "2i", 0.4349, 0.5514, 0.6574], ["N", "2i", 0.4601, 0.2846, 0.273], ["H", "2i", 0.018, 0.2872, 0.8086], ["H", "2i", 0.1501, 0.6961, 0.5756], ["H", "2i", 0.1671, 0.3961, 0.524], ["H", "2i", 0.2345, 0.2186, 0.576], ["H", "2i", 0.3001, 0.82, 0.9886], ["H", "2i", 0.2778, 0.843, 0.2877], ["H", "2i", 0.3557, 0.5411, 0.9597], ["H", "2i", 0.3786, 0.0366, 0.6013], ["H", "2i", 0.4867, 0.9207, 0.7476]], "relaxed_in": "r²SCAN+rVV10", "starting_structure": "a measured one from the Crystallography Open Database"}, "values": {"refractive_index_at_long_wavelengths": 1.8, "electronic_permittivity": 3.25, "refractive_index_at_589_nm": 1.85, "refractive_index_at_589_nm_by_polarisation": {"at 23° from c": 1.59, "at 43° from a": 1.94, "at 12° from b": 2.01}, "birefringence_at_long_wavelengths": 0.378, "birefringence_at_589_nm": 0.423, "abbe_number": 21, "onset_of_direct_absorption_at_1_per_μm_eV": 4.16, "onset_above_band_gap_eV": 0.02, "onset_of_direct_absorption_at_10_per_μm_eV": 4.52, "direct_absorption_at_589_nm_per_μm": 0, "efficiency_of_an_ideal_solar_cell_0.5_μm_thick_by_direct_absorption_percent": 0.0}, "ground_state": {"method": "r²SCAN+rVV10", "program": "dft", "energy_above_hull_meV_per_atom": 406, "magnetic_order": "none"}, "notes_on_the_results": {"notes": ["Every transition is moved up by 1.10 eV, which makes the least direct gap 4.16 eV, as in HSE06. That is also its band gap, to within 0.02 eV.", "The transition across r²SCAN+rVV10's least direct gap, at a point near k = (0.03, −0.26, 0.43), is weak: its Kane energy 2|p|²/m is 0.07 eV, as a mean over polarisations. The first transition at that point whose mean Kane energy is 1 eV or more lies 0.54 eV higher.", "The polarisations' onsets lie close together: their spread, from where one reaches 1 per μm to where all do, is 0.02 eV.", "Up to 11 eV, the mean ε₂, smoothed by 0.1 eV, has peaks of 4.6 at 4.8 eV, 1.8 at 5.8 eV, 4.3 at 6.6 eV and 1.8 at 8.6 eV.", "The remaining notes are on the crystal's structure and ground state.", "Its volume ends 6% smaller than in the measured structure from which it began. The calculation leaves out thermal and zero-point expansion."]}, "run_times": {"this_property": ["HSE06 single point with band energies (64 atoms, 8 k-points, bands at 8 k-points): 70 s on 32 vCPUs (Intel Xeon).", "r²SCAN+rVV10 single point with independent-particle optics (64 atoms, 36 k-points, 289 bands, k·p interpolation between the k-points): 1.7 min on 16 vCPUs (Intel Xeon).", "r²SCAN+rVV10 single point with independent-particle optics (64 atoms, 36 k-points, 1 k-point for the optics, 90 empty bands): 52 s on 16 vCPUs (Intel Xeon).", "Together these used 79 vCPU-minutes."]}}